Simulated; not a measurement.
{"fragment": "SiH2", "formula": "SiH2", "covered_by": "F*, 15 in the cell, or 15.4 a nm²", "face": "CsCl-type RuSi(110)", "about": "Part of a network of reactions for the thermal atomic layer deposition of RuSi on itself. The slab was cut from the crystal at rev-vdW-DF2's lattice (a = 2.931 Å), and is 6.3 Å thick, with its lowest 50% of atoms held and Ru and Si outermost. In rev-vdW-DF2 it had the lowest surface energy of 8 endings of 5 low-index faces that aren't polar, each in its smallest cell, at chemical potentials midway between those of the film's equilibria with its two neighbouring solids. In rev-vdW-DF2's tests of this slab with Cl, CO and an adatom, a finer k-mesh than the energies' moved an energy of adsorption by up to 0.03 eV (1.5%), a wider cell (where the site was the same) by 0.02 eV (1.1%), and more held layers by 0.04 eV (2.2%), where the percentages are of those energies' mean size. The film is taken to be this form of the crystal, though it may grow in another, or be amorphous.", "method": "Plane-wave PAW DFT in our DFT code. rev-vdW-DF2 made the structures and vibrations, from starts that learned potentials proposed, and r²SCAN+rVV10, optB88-vdW and RPBE are single points on those structures. optB88-vdW is close kin to rev-vdW-DF2, so their agreement shows little. RPBE has no dispersion, so it binds large fragments too weakly, to the slab and to each other. A star marks what is adsorbed. Energies are electronic, with no zero-point energy unless they say so. PET-MAD ran with D3 dispersion. The slab is Ru32Si32, with its lowest 32 atoms held, in a cell of 0.97 nm² by 22.5 Å, with a dipole correction. Its k-mesh is 2×2 shifted for structures and 3×3 for energies, which are extrapolated from a Gaussian smearing of 0.2 eV. Each energy had a search for lower electronic states. rev-vdW-DF2's also tested for a magnet, and the other methods have spin only where it found one. In a bond or a structure the slab's atoms are marked (s) and the layer's (l), and z is from the slab's highest atom under the layer alone. Atoms count as bonded within 1.22 times the sum of their covalent radii plus 0.1 Å, and hollows of different stacking aren't told apart. Wavenumbers are with the slab held still, so by the reduced mass the stretch of a bond to one of its atoms is too low, by up to about half where that atom is much the lighter. The layer is held still too, so the stretch of a heavy atom's bond to one of its light atoms can be several times too low. The layer's copies are spectators, and whatever the equation names is added to them. Every structure has that same count, which stay whole on the slab but are arranged anew, and its energy is taken against the layer alone, as its own search arranged it, which needn't be the lowest way. What is added can squeeze the spectators into the rest of a small cell, which can cost more than on a wide face at this coverage. Only a metal atom that is added, bare or in a complex, may bond to spectators, and not if one of its ligands is their like. Any other bond to one counts as another species, and so as another step. Whether such a layer would form, or last at a process's temperature, isn't tested here.", "the_layer_alone_in_rev-vdW-DF2": {"copies_by_their_bonds": {"F to 1 Si": 9, "F to 1 Ru and 1 Si": 6}, "it_rebuilds_the_face": "It moves atoms of the slab by up to about 1.8 Å."}, "known_errors": ["Against 9 binding energies of H, O and small molecules on Ru, Rh and Ir, derived from measurements, the mean absolute error was 0.33 eV (29% of the mean size) in rev-vdW-DF2, 0.49 (43%) in r²SCAN+rVV10, 0.33 (29%) in optB88-vdW and 0.29 (25%) in RPBE. In rev-vdW-DF2, all of them were too strong. RPBE's error is mostly that of NH₃ and two alkanes, which it binds too weakly or not at all. In rev-vdW-DF2, 7 differences between them of over 0.2 eV (0.61 on average) were 25% off, and 100% had the right sign. So rev-vdW-DF2 missed our pass mark (0.2 eV and 25%, with differences under 50% off and 85% right in sign). Trends between faces are barely tested. No measured case had a halogen, a precursor or a large ligand, or was on Mo or a compound.", "That check is of clean faces. Among spectators only two values were checked, water's binding among O on Ru and CO's barrier to burning among O on Rh (with 0.44 of a layer, against the measured 0.5), and the mean absolute error was 0.18 eV (20% of the mean size) in rev-vdW-DF2, 0.33 (37%) in r²SCAN+rVV10, 0.18 (21%) in optB88-vdW and 0.27 (30%) in RPBE. These are too few for a pass.", "A lower arrangement may exist. A fragment that is no step's reactant has seldom had such a start.", "Of 161 random states and tops on covered faces, a search twice as long from another seed found one lower by over 0.1 eV for 29 (18%), by 1.12 eV at most, and only a higher one for 25. It found one for 1 of the 2 that had none.", "In 14 random cases with no spin in the narrower cells, VASP's r²SCAN+rVV10 gave the saddles' heights over their two ends within 0.008 eV of this program's on average (1.0% of their mean size), and 0.04 eV at worst."], "search": "The learned potential PET-MAD relaxed 128 starts, and then 128 changes to the lowest. Some were set aside, as a spectator rose out of contact with the slab (59 starts); one of the slab's atoms left its site (44 starts); it bonded to a spectator (21 starts). Another learned potential relaxed the lowest again. DFT relaxed 2 of the proposed structures.", "reaction": "SiH4(g) → SiH2* + H2(g)", "its_energy_eV": {"covered": {"rev-vdW-DF2": 0.11, "r²SCAN+rVV10": 0.08, "optB88-vdW": 0.21, "RPBE": 0.87, "range": "0.79 eV, 249% of their mean size (0.13 eV without RPBE)", "signs": "agree"}, "clean": {"rev-vdW-DF2": -0.82, "r²SCAN+rVV10": -0.82, "optB88-vdW": -0.71, "RPBE": -0.39}}, "rise_from_the_clean_face_eV": {"rev-vdW-DF2": 0.92, "r²SCAN+rVV10": 0.89, "optB88-vdW": 0.92, "RPBE": 1.27, "range": "0.38 eV, 38% of their mean size (0.03 eV without RPBE)", "signs": "agree"}, "in_rev-vdW-DF2": {"bonded": "Si to 2 Ru and 1 Si", "bonded_on_the_clean_face": "Si to 2 Ru and 2 Si", "bonds_to_the_slab_Å": {"Si1–Ru(s)": [2.49, 2.53], "Si1–Si(s)": [2.93]}, "own_bonds_Å": {"Si1–H2": 1.49, "Si1–H3": 1.47}, "bader_charge_e": 0.57, "bader_charges_e": {"Si1": 1.76, "H2": -0.6, "H3": -0.59}, "work_function_eV": {"the_layer_alone": 6.77, "with_it": 6.57}, "wavenumbers_cm-1": "161 201 292 506 632 813 1007 2188 2270", "to_the_nearest_spectators_Å": ["Si1–F(l) 2.45", "Si1–F(l) 2.85", "Si1–F(l) 2.88"], "structure_Å": "Si1 0.00 0.00 0.62; H2 -0.91 0.72 1.54; H3 0.91 -0.77 1.47; Si(s) -1.86 0.88 -1.47; Ru(s) 0.59 0.94 -1.62; Ru(s) -1.03 -1.43 -1.20; F(l) 1.89 1.36 1.38; F(l) -2.17 1.75 0.00; F(l) 2.43 -1.41 -0.05"}, "doubts": ["Some of these results are doubtful; see the notes after them."], "notes_on_the_results": {"doubts": ["SiH2*, with the layer, moves an atom of the slab by about 2.31 Å, so it doesn't simply lie on the face as that was cut.", "The layer itself may not last. In rev-vdW-DF2 a structure of it in which one of the slab's atoms left its site lay 0.25 eV lower, and was set aside."]}, "run_times": ["a search for a fragment's layers with the learned potential PET-MAD (84 atoms): 1,757 s on 16 vCPUs (AMD EPYC).", "anneals by molecular dynamics, and relaxations with a learned potential, and not DFT (79 atoms): 119 s on one shared H100.", "relaxations with a learned potential, and not DFT, 2 runs (79 to 82 atoms): 1 to 3 s each on one shared H100.", "rev-vdW-DF2 relaxation of a slab in our DFT code, 6 runs (79 to 82 atoms): 81 to 252 s each on 16 vCPUs (AMD EPYC, Intel Xeon).", "rev-vdW-DF2 single point on a slab in our DFT code, with a search for lower electronic states, 5 runs (79 to 82 atoms): 16 to 398 s each on 16 vCPUs (AMD EPYC).", "a search for a fragment's poses with the learned potential PET-MAD (67 atoms): 90 s on 16 vCPUs (AMD EPYC).", "a search for a fragment's poses among spectators with the learned potential PET-MAD (82 atoms): 1,080 s on 16 vCPUs (AMD EPYC).", "r²SCAN+rVV10 single point on a slab in our DFT code, with a search for lower electronic states, 3 runs (79 to 82 atoms): 261 to 518 s each on 16 vCPUs (AMD EPYC, Intel Xeon).", "optB88-vdW single point on a slab in our DFT code, with a search for lower electronic states, 3 runs (79 to 82 atoms): 30 to 273 s each on 16 vCPUs (AMD EPYC, Intel Xeon).", "RPBE single point on a slab in our DFT code, with a search for lower electronic states, 3 runs (79 to 82 atoms): 36 to 218 s each on 16 vCPUs (AMD EPYC, Intel Xeon).", "rev-vdW-DF2 force constants of an adsorbate by finite differences in our DFT code (82 atoms): 346 s on 16 vCPUs (Intel Xeon)."]}